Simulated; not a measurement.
{"formula": "OsBr6Cl", "space_group": "C2/c", "property": "relaxed structure and formation energy", "method": {"name": "r²SCAN+rVV10", "program": "dft", "known_error": "On crystals of molecules or chains in our tests, it missed measured formation enthalpies by 0.07 eV per atom and volumes by 3% on average. Its competing phases and elements may have used any of our builds. Put on one zero, their energies agreed within 0.13 meV per atom in nine of ten, but about one magnetic run in fifty ended in another state."}, "notes": ["The values with spin–orbit coupling rest on a further run, with no atom moved and the spins started along c. All the others leave it out.", "The hull is built from a list of measured and predicted phases of these elements, in the same method. Most of those were relaxed by a learned potential and then loosely by DFT, which in a few left the potential's cell as it was.", "In our tests the cohesive energies of 22 transition metals missed by 0.4 eV per atom on average, and a compound carries its elements' errors in proportion.", "A label such as Br1 counts that element's sites, in the structure's order.", "The formation energy is relative to hcp Os, solid Br₂ and Cl₂ molecules.", "Our list of phases has no other structure of this formula, so none was compared.", "Its gap is called direct or indirect in the zone of the magnetic cell, which is twice as large as the crystal's primitive cell and folds its bands.", "Without a U, the gap in r²SCAN+rVV10 of a compound with moments on an open d shell can be several times too narrow.", "The magnetic orders were compared without spin–orbit coupling, which is strong on Os, and can change which is lowest.", "r²SCAN+rVV10 can choose the wrong magnetic order, or give one to a crystal that really has none."], "caution": "Some of these results are doubtful; see the notes after them.", "structure": {"cell": {"a": 10.404, "b": 8.432, "c": 11.168, "beta": 79.77}, "sites": [["Os", "4c", 0.25, 0.25, 0], ["Br", "8f", 0.0257, 0.1726, 0.0783], ["Br", "8f", 0.1832, 0.473, 0.5028], ["Br", "8f", 0.2258, 0.2235, 0.7809], ["Cl", "4e", 0, 0.772, 0.25]], "relaxed_in": "r²SCAN+rVV10", "before_relaxation": {"source": "a calculated one from the Alexandria database", "space_group": "C2/c", "cell": {"a": 13.129, "b": 8.365, "c": 11.924, "beta": 98.63}, "sites": [["Os", "4c", 0.25, 0.25, 0], ["Br", "8f", 0.086, 0.1698, 0.058], ["Br", "8f", 0.1852, 0.4753, 0.4718], ["Br", "8f", 0.1885, 0.1879, 0.7926], ["Cl", "4e", 0, 0.8043, 0.25]]}}, "values": {"formation_energy_eV_per_atom": -0.138, "energy_above_hull_meV_per_atom": 91, "cohesive_energy_eV_per_atom": 2.49, "band_gap_eV": 0.52, "gap_is_direct": false, "least_direct_gap_eV": 0.62, "density_g_per_cm3": 4.86, "volume_Å3_per_atom": 30.13, "magnetic_order": "antiferromagnetic", "kind_of_order_is_decided_in_this_method": true, "net_moment_μB_per_formula_unit": 0.0, "formation_energy_with_spin_orbit_eV_per_atom": -0.143, "band_gap_with_spin_orbit_eV": 0.45, "dimensions_of_bonding": 1, "is_polar": false, "nearest_neighbours_Å": {"Br–Cl": 2.43, "Os–Br": 2.43}, "neighbours": {"Os": "6 Br (2 at 2.43, 2 at 2.44 and 2 at 2.51 Å) [OsBr₆ octahedron, angles 86 to 94°]", "Br1": "1 Os at 2.43 Å", "Br2": "1 Os at 2.44 Å", "Br3": "1 Cl at 2.43 Å and 1 Os at 2.51 Å (Cl–Br–Os 114°)", "Cl": "2 Br at 2.43 Å (178° apart)"}, "lowest_mixture_of_other_formulas": [{"formula": "OsBr5", "space_group": "P-1", "share_of_atoms": 0.562, "formation_energy_eV_per_atom": -0.213, "structure_is_from": "OQMD"}, {"formula": "Br2", "share_of_atoms": 0.25}, {"formula": "OsBrCl4", "space_group": "P-1", "share_of_atoms": 0.188, "formation_energy_eV_per_atom": -0.584, "structure_is_from": "OQMD"}], "energy_above_that_mixture_meV_per_atom": 91}, "notes_on_the_results": {"notes": ["DFT reaches this structure both by itself and after a learned potential has taken the relaxation's first steps. No distortion of lower symmetry was looked for, except any that an order of spins or orbitals brings, so the crystal may be unstable against one.", "The crystal's relaxation moved far from the starting structure.", "The strongest bonds, judged by their lengths, form chains, and the shortest contact between those is Br–Br at 3.48 Å."]}, "run_times": {"relaxation_and_ground_state": ["The learned potential PET-MAD, first guess at the structure, which DFT may not use (16 atoms): 16 s on 4 vCPUs (AMD EPYC).", "r²SCAN+rVV10 single point, 20 runs (spin-polarised): from 6 s (16 atoms, 36 k-points, light settings) to 28 s (64 atoms, 9 k-points, light settings) on 16 vCPUs (Intel Xeon), summing to 5.3 min.", "r²SCAN+rVV10 single point (16 atoms, 30 k-points, light settings): 15 s on 4 vCPUs (Intel Xeon).", "r²SCAN+rVV10 relaxation, 6 runs (spin-polarised): from 11 s (16 atoms, 24 k-points, 4 steps) to 66 s (32 atoms, 48 k-points, 5 steps) on 16 vCPUs (Intel Xeon), summing to 3.1 min.", "r²SCAN+rVV10 single point with band energies, 4 runs (32 atoms, spin-polarised): from 35 s (18 k-points, bands at 12 k-points) to 2.9 min (48 k-points, bands at 36 k-points) on 16 vCPUs (Intel Xeon), summing to 5.4 min.", "r²SCAN+rVV10+SOC single point with band energies (32 atoms, 18 k-points, bands at 12 k-points): 78 s on 16 vCPUs (Intel Xeon).", "Together these used 4.1 vCPU-hours."]}}